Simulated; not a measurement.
{"material": "amorphous SiO₂/largely crystalline HfO₂ with an oxide layer of 50% Ga and 50% Ti", "family": "dipole layers between amorphous silica and largely crystalline hafnia", "design": {"dopant": "Ga", "codopant": "Ti", "share": 50}, "added_cations_1e14_per_cm2": {"Ga": 3.63, "Ti": 3.63}, "method": "Learned potentials made this structure. NEP89 quenched the two films, and PET-MAD relaxed them, and then, with every mass set to 25 u, melted the middle of the stack at 5000 K, held it at 3200 K for 4.5 ps, cooled it to 1400 K in 9 ps and then to 100 K, and relaxed it. r²SCAN at 500 eV (PAW, Γ point, dipole correction) then relaxed it for up to 12 steps, towards 0.12 eV/Å. Atoms tagged 0 stayed where the potentials put them, and those tagged 2 moved as one body. The undoped stacks' and crystalline oxides' values were calculated beforehand in the DFT code, with the same PAW files. A threshold shift is the vacuum step of a blank, which is the same stack with a layer of HfO₂, less this stack's.", "check_against_measurements": "This method missed its check: for six elements, differences between mean shifts were 0.32 V off, where 0.25 was allowed and predicting no change gives 0.44. That supports a large change's direction, and not its size. The other quantities are unchecked. No measured shift was compared for Ga. Measured with Ti alone, in other stacks: about +0.25 V for 1 nm of its oxide (Maeng et al., Applied Physics Letters 96, 082905, 2010).", "limits": "There is no silicon channel, gate metal or fixed charge, and the layer was put at the interface by hand. The potentials have no explicit long-range electrostatics. PET-MAD's energies favour large dipoles more than r²SCAN's do, so it probably exaggerates differences between layers. The slab's free faces can set its gap. The melt's height is fixed by an assumed volume for each oxide, which the added thickness mostly repeats.", "note": "This is one small glass. Its step scatters from glass to glass by 0.6 to 1.2 V, depending on the layer, so only the mean of many is a prediction. A state's shares are as the DFT code divides it among the atoms, and another division would give other shares.", "zero_of_the_shifts": "The blank only adds HfO₂ to HfO₂, which should shift nothing, yet its vacuum step lies 0.26 ± 0.05 V from that of the stack with no layer, for an unknown cause. So the zero of these shifts is unsure by about that much, and those from the blank were mostly more negative than the measured ones.", "threshold_shift_of_all_cells_V": {"mean": 0.102, "standard_error": 0.063, "cells": 127, "mean_from_the_stack_with_no_layer": 0.364}, "r2SCAN": {"vacuum_step_hafnia_less_silica_eV": -1.333, "slab_gap_eV": 3.459, "highest_filled_state_shares": {"O": 0.93, "Si": 0.01, "Hf": 0.04, "Ti": 0.01, "Ga": 0.01}, "lowest_empty_state_shares": {"O": 0.24, "Si": 0.01, "Hf": 0.04, "Ti": 0.69, "Ga": 0.03}, "threshold_shift_V": 0.188, "largest_force_left_eV_per_angstrom": 0.065, "dopants": {"Ga": {"effective_coordination_number": 4.02, "oxygen_bond_angstrom": 1.865, "share_of_its_oxygens_on_Si": 0.19, "share_of_its_oxygens_on_Hf": 0.81}, "Ti": {"effective_coordination_number": 4.35, "oxygen_bond_angstrom": 1.868, "share_of_its_oxygens_on_Si": 0.28, "share_of_its_oxygens_on_Hf": 0.72}}, "Si_O_Si_bridges": 43, "oxygens_on_one_Si": 10, "O_O_bonds": 0}, "structure_from_the_learned_potentials": {"cell_angstrom": [10.5, 10.5, 28.0], "elements": "O O O O O O O O O Si O O Si Si O Si Si Si O O O O O O O Si O O O O O Si O O O O O O O O O O Si Si Si O Si O O O Si O O O Si Si O O Si Si Si O Si O Si Si O O Si O Si Si O Hf O O Hf Hf Hf O O Hf Hf O O O O Hf O O O O Hf Hf Hf Hf Hf O O O O Hf Hf O O O Hf O Hf O O O Hf Hf O O Hf O O Hf O Hf O O O Hf Hf O O O O O O Hf O O O O O O O O O O Ti Ga Ga Ga O O O O O O O Ti Ti O O O O O Ga O Ti O", "tags": "0110111011010100010100100010011100100001110011011111110100010000010011112111221212211112112211111122211222221222112122222212122111112212221211111111111111111111111111", "positions_angstrom": [[2.528, 2.356, 7.55], [2.542, 8.051, 10.611], [9.415, 0.598, 10.299], [9.384, 2.866, 5.277], [1.278, 4.146, 12.164], [8.362, 6.804, 11.194], [9.716, 0.116, 12.927], [5.701, 1.542, 7.935], [5.339, 1.626, 10.46], [1.985, 6.787, 9.727], [9.777, 0.232, 5.547], [2.555, 5.261, 10.019], [1.121, 2.605, 8.324], [9.059, 1.13, 11.8], [4.651, 5.591, 5.007], [5.046, 5.304, 8.162], [5.757, 1.38, 6.322], [10.153, 9.946, 9.437], [10.267, 6.33, 7.363], [7.472, 4.337, 11.818], [6.161, 8.542, 7.665], [0.676, 4.146, 8.167], [4.301, 1.319, 13.028], [8.3, 8.687, 5.995], [2.06, 7.514, 8.148], [2.782, 2.344, 5.931], [3.126, 0.286, 11.014], [6.246, 7.569, 5.222], [6.214, 5.723, 7.13], [7.693, 8.915, 12.55], [0.463, 6.521, 10.271], [9.896, 7.396, 11.1], [2.756, 3.814, 5.243], [6.211, 10.37, 5.848], [7.543, 2.704, 9.702], [10.495, 1.789, 7.482], [9.468, 9.701, 8.001], [2.093, 6.323, 5.838], [4.251, 1.66, 5.709], [4.088, 9.324, 9.066], [1.396, 2.638, 9.917], [1.299, 10.044, 9.364], [6.706, 8.83, 6.168], [8.045, 3.649, 5.864], [2.758, 9.57, 10.001], [3.444, 3.063, 11.287], [3.29, 5.213, 5.826], [6.252, 8.347, 10.346], [0.158, 2.777, 18.85], [4.781, 6.686, 9.006], [4.066, 1.577, 11.441], [5.426, 4.0, 9.038], [9.443, 2.713, 11.57], [9.643, 8.649, 10.178], [1.117, 7.121, 6.877], [8.422, 3.686, 10.681], [1.428, 1.684, 5.282], [7.371, 4.934, 5.035], [9.78, 4.975, 8.129], [2.109, 3.852, 10.818], [6.162, 5.963, 5.524], [6.855, 2.518, 5.887], [9.676, 9.382, 6.43], [8.59, 4.231, 7.303], [10.389, 1.69, 5.851], [5.312, 8.24, 9.006], [3.717, 4.89, 7.356], [0.492, 8.458, 6.185], [7.331, 1.4, 14.08], [9.172, 4.744, 9.665], [5.998, 2.48, 9.255], [7.084, 7.754, 11.589], [3.654, 9.125, 22.993], [1.325, 3.132, 13.885], [0.15, 0.323, 19.371], [4.826, 5.623, 17.193], [1.905, 2.724, 22.562], [1.905, 7.973, 22.56], [0.286, 4.318, 17.314], [7.156, 6.684, 22.929], [3.702, 9.04, 13.328], [3.654, 5.309, 21.462], [5.405, 7.972, 22.561], [3.988, 2.668, 19.073], [8.95, 0.221, 17.319], [6.126, 2.48, 14.416], [7.117, 5.585, 19.348], [0.158, 0.06, 21.462], [6.578, 7.869, 15.471], [1.925, 5.967, 17.073], [0.152, 3.875, 22.986], [5.404, 9.44, 21.173], [1.994, 1.831, 18.843], [5.484, 1.239, 18.856], [7.268, 9.538, 16.623], [7.217, 3.339, 16.151], [5.456, 6.752, 18.789], [3.584, 0.212, 19.216], [0.156, 6.685, 22.929], [3.656, 1.435, 22.935], [1.905, 4.189, 21.171], [4.892, 7.79, 14.177], [3.386, 9.686, 17.33], [8.907, 9.444, 21.169], [1.907, 1.462, 20.981], [8.908, 6.714, 20.975], [8.905, 2.722, 22.555], [0.156, 9.127, 22.987], [8.814, 1.756, 18.716], [7.152, 3.873, 22.982], [5.402, 1.46, 20.975], [7.156, 1.434, 22.926], [8.786, 6.714, 18.812], [2.057, 6.907, 18.855], [5.405, 6.712, 20.977], [3.684, 0.544, 15.54], [5.403, 2.723, 22.556], [8.904, 4.192, 21.168], [8.91, 1.464, 20.973], [0.154, 5.308, 21.46], [1.907, 6.711, 20.977], [7.155, 0.057, 21.46], [10.413, 7.949, 12.541], [3.655, 3.876, 22.988], [8.915, 3.42, 17.318], [7.154, 5.309, 21.46], [3.655, 0.058, 21.466], [0.199, 5.716, 19.168], [5.509, 10.261, 17.391], [1.703, 0.501, 17.344], [3.883, 8.015, 18.695], [1.626, 8.597, 17.804], [1.908, 9.437, 21.169], [8.906, 7.975, 22.557], [7.241, 0.361, 19.429], [3.655, 6.684, 22.932], [0.155, 1.434, 22.932], [5.402, 4.19, 21.166], [9.192, 6.045, 16.928], [7.155, 9.125, 22.986], [6.923, 2.419, 18.065], [1.545, 1.198, 13.696], [9.736, 8.421, 18.646], [9.03, 8.626, 15.465], [4.353, 2.215, 15.024], [3.923, 4.066, 17.88], [7.389, 5.427, 13.213], [3.42, 6.348, 16.085], [3.943, 6.131, 14.385], [0.374, 3.937, 15.388], [5.006, 3.019, 16.572], [7.554, 1.24, 12.48], [8.42, 2.234, 14.958], [2.172, 3.452, 17.565], [7.025, 0.023, 14.889], [9.23, 8.932, 13.533], [8.192, 6.82, 15.535], [3.604, 5.506, 19.346], [6.162, 6.845, 12.632], [8.713, 6.616, 13.861], [3.834, 8.2, 15.993], [7.173, 5.078, 15.083], [2.992, 0.117, 13.761], [3.125, 3.406, 14.59], [0.11, 9.796, 17.901], [7.096, 7.84, 18.045]]}, "structure_after_r2SCAN": {"cell_angstrom": [10.5, 10.5, 28.0], "elements": "O O O O O O O O O Si O O Si Si O Si Si Si O O O O O O O Si O O O O O Si O O O O O O O O O O Si Si Si O Si O O O Si O O O Si Si O O Si Si Si O Si O Si Si O O Si O Si Si O Hf O O Hf Hf Hf O O Hf Hf O O O O Hf O O O O Hf Hf Hf Hf Hf O O O O Hf Hf O O O Hf O Hf O O O Hf Hf O O Hf O O Hf O Hf O O O Hf Hf O O O O O O Hf O O O O O O O O O O Ti Ga Ga Ga O O O O O O O Ti Ti O O O O O Ga O Ti O", "tags": "0110111011010100010100100010011100100001110011011111110100010000010011112111221212211112112211111122211222221222112122222212122111112212221211111111111111111111111111", "positions_angstrom": [[2.528, 2.356, 7.55], [2.505, 8.159, 10.548], [9.495, 0.768, 10.154], [9.384, 2.866, 5.277], [1.328, 4.27, 12.052], [8.404, 6.965, 10.968], [9.761, 0.248, 12.777], [5.701, 1.542, 7.935], [5.407, 1.656, 10.424], [1.994, 6.844, 9.712], [9.777, 0.232, 5.547], [2.599, 5.329, 9.952], [1.121, 2.605, 8.324], [9.09, 1.245, 11.66], [4.651, 5.591, 5.007], [5.046, 5.304, 8.162], [5.757, 1.38, 6.322], [10.24, 10.073, 9.361], [10.267, 6.33, 7.363], [7.369, 4.389, 11.658], [6.161, 8.542, 7.665], [0.676, 4.146, 8.167], [4.32, 1.322, 12.887], [8.3, 8.687, 5.995], [2.06, 7.514, 8.148], [2.782, 2.344, 5.931], [3.132, 0.374, 10.872], [6.246, 7.569, 5.222], [6.214, 5.723, 7.13], [7.712, 8.985, 12.435], [0.484, 6.557, 10.26], [9.955, 7.485, 11.073], [2.756, 3.814, 5.243], [6.211, 10.37, 5.848], [7.6, 2.727, 9.604], [10.495, 1.789, 7.482], [9.468, 9.701, 8.001], [2.093, 6.323, 5.838], [4.251, 1.66, 5.709], [4.075, 9.343, 8.955], [1.429, 2.667, 9.907], [1.371, 10.184, 9.16], [6.706, 8.83, 6.168], [8.045, 3.649, 5.864], [2.763, 9.644, 9.877], [3.502, 3.138, 11.201], [3.29, 5.213, 5.826], [6.226, 8.466, 10.29], [0.139, 2.873, 18.554], [4.794, 6.696, 9.006], [4.089, 1.638, 11.319], [5.444, 4.009, 9.029], [9.453, 2.839, 11.52], [9.935, 8.852, 10.295], [1.117, 7.121, 6.877], [8.405, 3.748, 10.608], [1.428, 1.684, 5.282], [7.371, 4.934, 5.035], [9.78, 4.975, 8.129], [2.163, 3.923, 10.732], [6.162, 5.963, 5.524], [6.855, 2.518, 5.887], [9.676, 9.382, 6.43], [8.59, 4.231, 7.303], [10.389, 1.69, 5.851], [5.293, 8.258, 8.976], [3.717, 4.89, 7.356], [0.492, 8.458, 6.185], [7.293, 1.516, 13.863], [9.169, 4.818, 9.643], [6.045, 2.502, 9.214], [7.12, 7.831, 11.464], [3.629, 9.194, 22.592], [1.353, 3.185, 13.701], [0.131, 0.391, 18.976], [4.797, 5.544, 16.819], [1.88, 2.793, 22.162], [1.88, 8.042, 22.159], [0.25, 4.394, 17.02], [7.132, 6.753, 22.528], [3.667, 9.061, 13.031], [3.629, 5.378, 21.061], [5.38, 8.041, 22.16], [3.87, 2.745, 18.848], [8.932, 0.376, 16.941], [6.077, 2.602, 14.175], [7.089, 5.653, 18.955], [0.133, 0.129, 21.061], [6.564, 8.0, 15.147], [1.897, 6.011, 16.712], [0.128, 3.944, 22.585], [5.378, 9.509, 20.772], [1.936, 1.869, 18.478], [5.431, 1.398, 18.432], [7.248, 9.638, 16.405], [7.161, 3.419, 15.956], [5.412, 6.763, 18.397], [3.534, 0.28, 18.817], [0.131, 6.754, 22.528], [3.631, 1.504, 22.534], [1.88, 4.258, 20.77], [4.862, 7.844, 13.912], [3.354, 9.719, 16.988], [8.882, 9.512, 20.768], [1.882, 1.531, 20.58], [8.883, 6.783, 20.574], [8.88, 2.791, 22.155], [0.131, 9.196, 22.586], [8.803, 1.855, 18.392], [7.127, 3.942, 22.581], [5.376, 1.53, 20.574], [7.131, 1.502, 22.525], [8.757, 6.819, 18.455], [2.029, 6.984, 18.468], [5.38, 6.78, 20.576], [3.633, 0.48, 15.25], [5.378, 2.792, 22.155], [8.879, 4.261, 20.767], [8.885, 1.533, 20.572], [0.129, 5.377, 21.06], [1.882, 6.78, 20.576], [7.13, 0.126, 21.059], [10.391, 7.95, 12.573], [3.63, 3.945, 22.588], [8.905, 3.496, 17.002], [7.129, 5.378, 21.06], [3.63, 0.127, 21.065], [0.176, 5.815, 18.805], [5.46, 10.324, 17.058], [1.64, 0.554, 16.949], [3.863, 8.055, 18.339], [1.577, 8.658, 17.446], [1.883, 9.506, 20.768], [8.881, 8.044, 22.156], [7.189, 0.406, 18.988], [3.63, 6.753, 22.532], [0.13, 1.503, 22.532], [5.377, 4.259, 20.765], [9.184, 6.1, 16.612], [7.13, 9.194, 22.585], [6.939, 2.673, 17.966], [1.562, 1.262, 13.436], [9.645, 8.537, 18.214], [9.036, 8.7, 15.246], [4.341, 2.161, 14.8], [3.85, 4.082, 17.592], [7.235, 5.415, 13.087], [3.391, 6.295, 15.701], [3.961, 6.139, 14.013], [0.335, 4.016, 15.102], [5.0, 2.755, 16.474], [7.561, 1.309, 12.274], [8.374, 2.367, 14.721], [2.132, 3.482, 17.201], [6.992, 0.149, 14.675], [9.247, 9.1, 13.4], [8.145, 6.893, 15.271], [3.577, 5.564, 18.961], [6.172, 6.888, 12.431], [8.658, 6.509, 13.656], [3.808, 8.16, 15.698], [7.014, 5.155, 14.945], [2.946, 0.118, 13.48], [3.154, 3.422, 14.474], [0.073, 9.901, 17.469], [7.047, 7.878, 17.67]]}, "run_times": ["melt and quench of 2 cells with the learned potential PET-MAD, 64 runs (166 atoms): 3,446 to 5,649 s each on 4 vCPUs (AMD EPYC).", "r²SCAN relaxation, 128 runs (166 atoms): 92 to 744 s each on 16 vCPUs (AMD EPYC, Intel Xeon).", "HSE06 single point, 4 runs (166 atoms): 446 to 1,304 s each on 16 vCPUs (AMD EPYC, Intel Xeon)."]}